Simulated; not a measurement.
{"formula": "Ag2Bi2SeS3", "space_group": "Imm2", "property": "electronic permittivity and Born charges", "method": {"name": "HSE06 perturbation theory, with the ions held, on the structure from r²SCAN", "program": "dft", "known_error": "In our tests of HSE06 on 19 crystals without moments, the electronic permittivity was typically 2% from the measured one, and at worst 35% too low."}, "notes": ["The remaining notes are on the crystal's structure and ground state.", "r²SCAN puts Cu's and Ag's filled d levels too high, so such a compound's gap is typically 0.6 to 1.1 eV too narrow, and can close.", "With spin–orbit coupling a gap in r²SCAN is usually too narrow, so it needn't be nearer the real one than the gap without."], "caution": "Some of these results are doubtful; see the notes after them.", "structure": {"cell": {"a": 5.582, "b": 5.706, "c": 11.679}, "sites": [["Ag", "2a", 0, 0, 0], ["Ag", "2b", 0, 0.5, 0.2339], ["Bi", "2a", 0, 0, 0.4938], ["Bi", "2b", 0, 0.5, 0.7462], ["Se", "2a", 0, 0, 0.7532], ["S", "2a", 0, 0, 0.2587], ["S", "2b", 0, 0.5, 0.5105], ["S", "2b", 0, 0.5, 0.9956]], "relaxed_in": "r²SCAN", "starting_structure": "a calculated one from the Materials Project"}, "values": {"electronic_permittivity": null, "refractive_index": null, "principal_refractive_indices": null, "birefringence": null, "reflectance_below_the_gap": null, "electronic_polarisability_Å3_per_formula_unit": null, "electronic_permittivity_tensor": null, "born_charges_e": null}, "ground_state": {"method": "r²SCAN", "program": "dft", "energy_above_hull_meV_per_atom": 49, "magnetic_order": "none"}, "notes_on_the_results": {"notes": ["The numbers that follow are only as calculated, and are too unsure to count as results. The response to a field didn't converge with the k-points of our usual mesh, and no finer one was run.", "Electronic permittivity ε∞, with the ions held: 17.29 along a, 18.17 along b and 12.44 along c, with a mean of 15.97. Well below the gap and above the vibrations, the mean gives a refractive index of 3.996, and the birefringence is 0.736.", "Born charges in e, as means over directions, with their range over an element's sites: Ag +2.05 to +2.08, Bi +7.50 to +7.95, Se −5.27, S −5.03 to −4.52.", "Where the gap without exact exchange is narrow or closed, as it is here, HSE06's electronic permittivity can be far off.", "Spin–orbit coupling closes the gap in r²SCAN, so these values, which leave it out, may be far off.", "The structure's stability wasn't tested in HSE06. In r²SCAN a vibration at Γ is imaginary, at 110i cm⁻¹.", "The remaining notes are on the crystal's structure and ground state.", "Spin–orbit coupling takes the ground state's density of states at the Fermi level from 0.00 to 0.03 per eV per atom."]}, "run_times": {"this_property": ["HSE06 single point (8 atoms, 48 k-points): 26 s on 16 vCPUs (Intel Xeon).", "HSE06 DFPT permittivity and Born charges with their ground state (8 atoms, 48 k-points): 16 min on 16 vCPUs (Intel Xeon).", "Together these used 4.3 vCPU-hours."]}}